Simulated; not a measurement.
{"series": "One layer on GaSe-type In₂SeTe (Se–In–In–Te from the bottom), antiparallel, on a common lattice", "what_changes": "the upper layer", "about": "These values are gathered from the members' own records, and the series may have further members that aren't given here. A pair of members is compared in the methods that have both. The methods disagree on it if two put it in opposite orders, each by more than any stated margin, and it's otherwise too close to tell if one is within that margin. Signs are counted likewise. A percentage is null where the mean size is within the margin. Agreement between methods doesn't show that they're right.", "quantities": [{"quantity": "the barrier to sliding out of the lower hollow, in meV per cell"}, {"quantity": "the binding energy, in meV/Å²"}, {"quantity": "the spacing in the lower hollow, in Å", "methods_and_checks": ["Plane-wave PAW DFT in VASP, for free-standing layers with static nuclei, each in its method's own structure. Any values in HSE06 or the RPA are instead single points on the r²SCAN+rVV10 structures. Each layer's type of structure is assumed, and it may never have been made in that form. r²SCAN+rVV10's steps are 10% off measured ones in bilayers and 20% in thicker stacks, for BN and dichalcogenides. It puts MoS₂'s above those of WS₂, MoSe₂ and WSe₂, where the one study of all four puts it lowest. Barriers, binding energies and gaps weren't checked against measurements, and the one wall's width that was is 51% too large. "], "members": [{"member": "GaSe-type In₂SeTe (Se–In–In–Te from the bottom)", "note": "Its HSE06 values are at 380 eV and 9×9 k-points, which is finer than in most cases.", "r²SCAN+rVV10": 3.208, "LDA": 2.866}, {"member": "GaSe-type In₂SeTe (Te–In–In–Se from the bottom)", "r²SCAN+rVV10": 3.443, "LDA": 3.172}], "agreement": {"margin": 0.005, "all methods": {"on_each_member's_sign": {"agree": 2, "disagree": 0}, "on_each_pair's_order": {"agree": 1, "disagree": 0}}, "LDA against r²SCAN+rVV10": {"on_each_member's_sign": {"agree": 2, "disagree": 0}, "on_each_pair's_order": {"agree": 1, "disagree": 0}, "mean_difference": -0.306, "mean_absolute_difference_as_percent_of_the_mean_size": 9.2, "mean_absolute_difference_in_changes_between_members_as_percent_of_their_mean_size": 30.2}}}, {"quantity": "the gap in the hollow that is lower in r²SCAN+rVV10, in eV", "methods_and_checks": ["Plane-wave PAW DFT in VASP, for free-standing layers with static nuclei, each in its method's own structure. Any values in HSE06 or the RPA are instead single points on the r²SCAN+rVV10 structures. Each layer's type of structure is assumed, and it may never have been made in that form. r²SCAN+rVV10's steps are 10% off measured ones in bilayers and 20% in thicker stacks, for BN and dichalcogenides. It puts MoS₂'s above those of WS₂, MoSe₂ and WSe₂, where the one study of all four puts it lowest. Barriers, binding energies and gaps weren't checked against measurements, and the one wall's width that was is 51% too large. "], "members": [{"member": "GaSe-type In₂SeTe (Se–In–In–Te from the bottom)", "note": "Its HSE06 values are at 380 eV and 9×9 k-points, which is finer than in most cases.", "r²SCAN+rVV10": 1.195, "LDA": 0.735, "HSE06": 1.5}, {"member": "GaSe-type In₂SeTe (Te–In–In–Se from the bottom)", "r²SCAN+rVV10": 1.294, "LDA": 0.812, "HSE06": 1.585}], "agreement": {"margin": 0.02, "all methods": {"on_each_member's_sign": {"agree": 2, "disagree": 0}, "on_each_pair's_order": {"agree": 0, "disagree": 0, "too_close_to_tell": 1}}, "LDA against r²SCAN+rVV10": {"on_each_member's_sign": {"agree": 2, "disagree": 0}, "on_each_pair's_order": {"agree": 1, "disagree": 0}, "mean_difference": -0.471, "mean_absolute_difference_as_percent_of_the_mean_size": 37.8, "mean_absolute_difference_in_changes_between_members_as_percent_of_their_mean_size": 22.2}, "HSE06 against r²SCAN+rVV10": {"on_each_member's_sign": {"agree": 2, "disagree": 0}, "on_each_pair's_order": {"agree": 1, "disagree": 0}, "mean_difference": 0.298, "mean_absolute_difference_as_percent_of_the_mean_size": 23.9, "mean_absolute_difference_in_changes_between_members_as_percent_of_their_mean_size": 14.1}}}]}